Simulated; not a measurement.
{"formula": "Tl2Pb3PaSe6", "space_group": "C2/m", "property": "electric field gradients and quadrupole couplings", "method": {"name": "r²SCAN+rVV10", "program": "dft", "known_error": "In our tests on 74 crystals, none a known magnet or with a U, 83 quadrupole couplings lay typically 10% from the measured ones, but small ones can be far off, and in four salts with nearly degenerate d orbitals Fe's Mössbauer splittings were mostly 1.6 to 3 times too large."}, "notes": ["The gradients are for atoms at rest. Vzz is the tensor's principal value of largest size. A site's number counts its element's sites in the structure's order.", "Spin–orbit coupling is left out, which can move the gradients at and beside Tl, Pb and Pa. In our tests it moved some heavy elements' by next to nothing, and Bi's in Bi₂Se₃ by over half.", "We haven't compared a gradient at Tl, Pb1 and Pb2 with measurement, so the known error doesn't cover it.", "The gradients are those of the magnetic state, whose order, uneven filling of the orbitals or slight distortion can give a site a gradient or an asymmetry that the structure's symmetry forbids. Where it makes a site's atoms differ, the largest is given.", "The remaining notes are on the crystal's structure and ground state.", "Few compounds of Pa have been made, so a missing competing phase is likelier than usual.", "A partly filled 5f shell has several states in r²SCAN, and a calculation can end in one that is up to 0.1 eV per atom above the lowest, with another gap and another ranking of the magnetic orders.", "r²SCAN puts the filled 5f levels of protactinium too high and the empty ones too low, so the real gap may be much wider than r²SCAN's.", "With spin–orbit coupling a gap in r²SCAN+rVV10 is usually too narrow, so it needn't be nearer the real one than the gap without.", "r²SCAN+rVV10 can choose the wrong magnetic order, or give one to a crystal that really has none."], "caution": "Some of these results are doubtful; see the notes after them.", "values": {"sites": {"Tl": {"Vzz_1e21_V_per_m2": 2.33, "asymmetry": 0.66}, "Pb1": {"Vzz_1e21_V_per_m2": 31.4, "asymmetry": 0.04, "Vzz_axis": "towards a neighbouring Se"}, "Pb2": {"Vzz_1e21_V_per_m2": -9.06, "asymmetry": 0.9, "Vzz_axis": "towards a neighbouring Se"}, "Pa": {"Vzz_1e21_V_per_m2": null}, "Se1": {"Vzz_1e21_V_per_m2": -5.93, "asymmetry": 0.62}, "Se2": {"Vzz_1e21_V_per_m2": -7.14, "asymmetry": 0.25}}}, "structure": {"cell": {"a": 7.724, "b": 13.324, "c": 7.418, "beta": 110.06}, "sites": [["Tl", "4g", 0, 0.1693, 0], ["Pb", "2c", 0, 0, 0.5], ["Pb", "4h", 0, 0.3381, 0.5], ["Pa", "2b", 0, 0.5, 0], ["Se", "4i", 0.2809, 0, 0.2534], ["Se", "8j", 0.2319, 0.3503, 0.2442]], "relaxed_in": "r²SCAN+rVV10", "starting_structure": "a calculated one from the Alexandria database"}, "ground_state": {"method": "r²SCAN+rVV10", "program": "dft", "energy_above_hull_meV_per_atom": 16, "magnetic_order": "ferromagnetic", "kind_of_order_is_decided_in_this_method": false}, "notes_on_the_results": {"notes": ["In 10²¹ V/m², Vzz comes out as +10.2 (asymmetry 0.60) at Pa. That isn't given as a value, since the f shell may be partly filled, and this calculation can't be relied on for which of its orbitals are filled.", "By Löwdin's projections, Pb1's p orbital along the axis of Vzz holds 0.42 electrons, and the two across it 0.56 each on average; Pb2's p orbital along the axis of Vzz holds 0.55 electrons, and the two across it 0.51 each on average. These counts move charge from anions to cations, so they compare only between sites with like neighbours, and to about 0.03 electron. In our tests an imbalance of under 0.2 electron followed the gradient poorly.", "Where the asymmetry is near 1, Vzz's sign and axis say little.", "The remaining notes are on the crystal's structure and ground state.", "The ground state's moments on protactinium are the spins alone, without the orbital moments that spin–orbit coupling brings. The real moments on protactinium, and their order, may be quite different, or they may vanish.", "The magnetic order is undecided, since the lowest states are too close to rank with confidence. The spins lie 7.4 Å or more apart and hardly couple, so they would be paramagnetic at all but the lowest temperatures.", "The gap depends on the order: in r²SCAN+rVV10 and on the same k-points, another state, with opposed spins and no net moment, has a gap that is 0.05 eV wider."]}, "run_times": {"this_property": ["r²SCAN+rVV10 single point with electric field gradients (12 atoms, 180 k-points, spin-polarised): 81 s on 16 vCPUs (Intel Xeon).", "r²SCAN+rVV10 single point (12 atoms, 180 k-points, spin-polarised): 83 s on 16 vCPUs (Intel Xeon).", "Together these used 44 vCPU-minutes."]}}